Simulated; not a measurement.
{"formula": "AuInI4", "space_group": "I-4", "property": "refractive index and optical absorption", "method": {"name": "r²SCAN with spin–orbit coupling, by independent particles, with the shift that would give HSE06's gap without the coupling, and without excitons, local fields or phonons", "program": "dft", "known_error": "In our tests it missed 15 measured gaps of compounds of Tl, Pb or Bi by 0.4 eV on average, mostly too low, and eight refractive indices were 4% too high."}, "notes": ["Each transition is smeared by 0.1 eV, which limits how well an onset is placed.", "The onsets share the error of HSE06's gap. In our tests on 31 oxides and halides of Zn, Cd, Ga, In, Ge, Sn or Sb, HSE06's gap was nearly always narrower than the measured one, by 0.55 eV on average.", "The remaining notes are on the crystal's structure and ground state.", "In our tests on compounds of Rh, Ir, Pd, Pt or Au with oxygen or a halogen, the gap in r²SCAN+rVV10 was typically 30 to 50% narrower than HSE06's, which may itself be too wide.", "With spin–orbit coupling a gap in r²SCAN+rVV10 is usually too narrow, so it needn't be nearer the real one than the gap without."], "structure": {"cell": {"a": 6.203, "c": 12.136}, "sites": [["Au", "2a", 0, 0, 0], ["In", "2c", 0, 0.5, 0.25], ["I", "8g", 0.2762, 0.2574, 0.1236]], "relaxed_in": "r²SCAN+rVV10", "starting_structure": "a calculated one, made by putting other elements into a structure from the Materials Project or the Crystallography Open Database and relaxing it with the learned potential PET-OMat"}, "values": {"refractive_index_at_long_wavelengths": 2.29, "electronic_permittivity": 5.25, "refractive_index_at_589_nm": 2.56, "refractive_index_at_589_nm_by_polarisation": {"across c": 2.55, "along c": 2.58}, "birefringence_at_long_wavelengths": 0.001, "birefringence_at_589_nm": 0.036, "abbe_number": null, "onset_of_direct_absorption_at_1_per_μm_eV": 2.16, "onset_above_band_gap_eV": 0.04, "onset_of_direct_absorption_at_10_per_μm_eV": 2.8, "direct_absorption_at_589_nm_per_μm": 0, "efficiency_of_an_ideal_solar_cell_0.5_μm_thick_by_direct_absorption_percent": 18.7}, "ground_state": {"method": "r²SCAN+rVV10", "program": "dft", "energy_above_hull_meV_per_atom": 55, "magnetic_order": "none"}, "notes_on_the_results": {"notes": ["Every transition is moved up by 0.57 eV, which without the coupling would make the least direct gap 2.38 eV, as in HSE06. The coupling narrows r²SCAN's least direct gap by 0.25 eV, to 1.55 eV, which the shift makes 2.12 eV. It narrows r²SCAN's band gap by 0.25 eV, and the same change turns the 2.38 eV in HSE06 into 2.12 eV.", "The polarisations' onsets lie close together: their spread, from where one reaches 1 per μm to where all do, is 0.03 eV.", "Up to 9 eV, the mean ε₂, smoothed by 0.1 eV, has peaks of 2.7 at 3.0 eV, 5.7 at 4.2 eV, 5.1 at 5.6 eV and 6.5 at 7.2 eV.", "The mean index rises by 0.2025 from 656 to 486 nm, for an Abbe number of 7.7, which doesn't count, since the crystal absorbs at or near those wavelengths.", "Sunlight (AM1.5G) offers 12.0 mA/cm² above the band gap of 2.12 eV, of which a film 500 nm thick on a mirror, with no reflection at its front, absorbs 11.1. With only the radiative loss of a perfect absorber with that gap, a film's efficiency would be 18.7%.", "Without the coupling, by the same functional and shift, absorption would reach 1 per μm at 2.39 eV, which is 0.01 eV above its band gap of 2.38 eV; the index at 589 nm would be 2.47; a film's efficiency would be 14.2%."]}, "run_times": {"this_property": ["r²SCAN single point, 2 runs (6 atoms): 6 s (36 k-points) and 8 s (200 k-points) on 4 vCPUs.", "r²SCAN single point with band energies, 2 runs (6 atoms, 36 k-points): 4 s (bands at 3 k-points) and 10 s (bands at 62 k-points) on 4 vCPUs (AMD EPYC).", "HSE06 single point with band energies (6 atoms, 4×4×4 k-mesh, bands at 2 k-points): 36 s on 16 vCPUs (AMD EPYC).", "r²SCAN+SOC single point with band energies (6 atoms, 36 k-points, with a search for the band edges over many further k-points): 14 s on 16 vCPUs (Intel Xeon).", "r²SCAN+SOC single point with independent-particle optics (6 atoms, 4×4×4 k-mesh, 16×16×16 k-mesh for the optics, 180 bands): 5.6 min on 16 vCPUs (AMD EPYC).", "r²SCAN single point with independent-particle optics (6 atoms, 4×4×4 k-mesh, 16×16×16 k-mesh for the optics, 90 bands): 1.9 min on 16 vCPUs (Intel Xeon).", "r²SCAN single point with independent-particle optics (6 atoms, 75 k-points, 90 bands, k·p interpolation between the k-points): 27 s on 4 vCPUs (Intel Xeon).", "Together these used 2.3 vCPU-hours."]}}